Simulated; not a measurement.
{"formula": "La3Zn3SbSi2O14", "space_group": "P321", "property": "Raman spectrum", "method": {"name": "harmonic modes at Γ, from force constants, Born charges and Raman tensors by perturbation theory in r²SCAN, with Placzek's formula for a powder's areas at 532 nm and 300 K, off resonance", "program": "The DFT code, with our own scripts for the modes, their symmetries and their areas", "known_error": "In our tests on 40 insulators, half of 110 measured Raman lines were met within 1.4%, and nine in ten within 7%; none of those crystals had an imaginary mode at Γ."}, "notes": ["Strongest means of largest area. Widths aren't calculated, and a narrow line may stand taller.", "Only a few kinds of bond are examined in naming a mode's motion, so it may also stretch others.", "Stability away from Γ wasn't calculated.", "The values leave out spin–orbit coupling.", "The remaining notes are on the crystal's structure and ground state.", "The gap in r²SCAN is typically 20 to 30% too narrow, by our tests."], "caution": "Some of these results are doubtful; see the notes after them.", "values": {"lines_allowed_by_symmetry": 32, "strongest_line_cm-1": null, "strongest_line_percent_of_area": null, "strongest_line_efficiency_1e-9_per_cm_per_sr": null, "total_efficiency_1e-9_per_cm_per_sr": null, "lines": [{"frequency_cm-1": 79, "symmetry": "E", "area_percent_of_strongest": null, "kinetic_energy_and_motion": "La 79%"}, {"frequency_cm-1": 93, "symmetry": "E", "area_percent_of_strongest": null, "kinetic_energy_and_motion": "La 46%, Zn 37%"}, {"frequency_cm-1": 115, "symmetry": "A1", "area_percent_of_strongest": null, "kinetic_energy_and_motion": "La 75%, Zn 18%"}, {"frequency_cm-1": 115, "symmetry": "E", "area_percent_of_strongest": null, "kinetic_energy_and_motion": "La 41%, Zn 30%, O 17%"}, {"frequency_cm-1": 129, "symmetry": "E", "area_percent_of_strongest": null, "kinetic_energy_and_motion": "Zn 42%, O 26%, La 20%"}, {"frequency_cm-1": 153, "symmetry": "E", "area_percent_of_strongest": null, "kinetic_energy_and_motion": "O 52%, La 21%"}, {"frequency_cm-1": 159, "symmetry": "A1", "area_percent_of_strongest": null, "kinetic_energy_and_motion": "O 83%; turns SiO₄ groups"}, {"frequency_cm-1": 185, "symmetry": "E", "area_percent_of_strongest": null, "kinetic_energy_and_motion": "O 66%"}, {"frequency_cm-1": 190, "symmetry": "A1", "area_percent_of_strongest": null, "kinetic_energy_and_motion": "Zn 56%, O 25%, La 19%"}, {"frequency_cm-1": 191, "symmetry": "E", "area_percent_of_strongest": null, "kinetic_energy_and_motion": "O 51%, La 27%"}, {"frequency_cm-1": 220, "symmetry": "E", "area_percent_of_strongest": null, "kinetic_energy_and_motion": "Zn 69%, O 26%"}, {"frequency_cm-1": 227, "symmetry": "E", "area_percent_of_strongest": null, "kinetic_energy_and_motion": "O 63%, Zn 27%"}, {"frequency_cm-1": 251, "symmetry": "A1", "area_percent_of_strongest": null, "kinetic_energy_and_motion": "O 80%"}, {"frequency_cm-1": 273, "symmetry": "E", "area_percent_of_strongest": null, "kinetic_energy_and_motion": "O 78%"}, {"frequency_cm-1": 281, "symmetry": "A1", "area_percent_of_strongest": null, "kinetic_energy_and_motion": "O 76%"}, {"frequency_cm-1": 297, "symmetry": "E", "area_percent_of_strongest": null, "kinetic_energy_and_motion": "O 85%"}, {"frequency_cm-1": 302, "symmetry": "E", "area_percent_of_strongest": null, "kinetic_energy_and_motion": "O 69%, Sb 21%"}, {"frequency_cm-1": 406, "symmetry": "E", "area_percent_of_strongest": null, "kinetic_energy_and_motion": "O 90%; bends SiO₄ groups"}, {"frequency_cm-1": 421, "symmetry": "E", "area_percent_of_strongest": null, "kinetic_energy_and_motion": "O 89%; bends SiO₄ groups"}, {"frequency_cm-1": 454, "symmetry": "E", "area_percent_of_strongest": null, "kinetic_energy_and_motion": "O 93%"}, {"frequency_cm-1": 491, "symmetry": "E", "area_percent_of_strongest": null, "kinetic_energy_and_motion": "O 77%"}, {"frequency_cm-1": 502, "symmetry": "E", "area_percent_of_strongest": null, "kinetic_energy_and_motion": "O 73%, Si 25%; bends SiO₄ groups"}, {"frequency_cm-1": 554, "symmetry": "A1", "area_percent_of_strongest": null, "kinetic_energy_and_motion": "O 83%, Si 16%; bends SiO₄ groups"}, {"frequency_cm-1": 573, "symmetry": "E", "area_percent_of_strongest": null, "kinetic_energy_and_motion": "O 94%"}, {"frequency_cm-1": 597, "symmetry": "E", "area_percent_of_strongest": null, "kinetic_energy_and_motion": "O 88%; stretches Zn–O and Sb–O"}, {"frequency_cm-1": 606, "symmetry": "A1", "area_percent_of_strongest": null, "kinetic_energy_and_motion": "O 95%"}, {"frequency_cm-1": 681, "symmetry": "E", "area_percent_of_strongest": null, "kinetic_energy_and_motion": "O 93%; stretches Zn–O"}, {"frequency_cm-1": 689, "symmetry": "A1", "area_percent_of_strongest": null, "kinetic_energy_and_motion": "O 99%; stretches Sb–O and Zn–O"}, {"frequency_cm-1": 841, "symmetry": "A1", "area_percent_of_strongest": null, "kinetic_energy_and_motion": "O 96%; stretches Si–O symmetrically"}, {"frequency_cm-1": 882, "symmetry": "E", "area_percent_of_strongest": null, "kinetic_energy_and_motion": "O 59%, Si 41%; stretches Si–O antisymmetrically"}, {"frequency_cm-1": 917, "symmetry": "E", "area_percent_of_strongest": null, "kinetic_energy_and_motion": "O 60%, Si 40%; stretches Si–O antisymmetrically"}, {"frequency_cm-1": 937, "symmetry": "A1", "area_percent_of_strongest": null, "kinetic_energy_and_motion": "O 58%, Si 42%; stretches Si–O antisymmetrically"}], "optical_modes_by_where_symmetry_allows_them": {"Raman": "10A1", "infrared": "12A2", "Raman and infrared": "22E"}, "mean_electronic_permittivity": 3.58}, "structure": {"cell": {"a": 8.27, "c": 5.162}, "sites": [["La", "3e", 0.4244, 0, 0], ["Zn", "3f", 0.7575, 0, 0.5], ["Sb", "1a", 0, 0, 0], ["Si", "2d", "1/3", "2/3", 0.5578], ["O", "2d", "1/3", "2/3", 0.243], ["O", "6g", 0.0876, 0.2271, 0.2176], ["O", "6g", 0.1618, 0.682, 0.691]], "relaxed_in": "r²SCAN", "starting_structure": "a calculated one from the Open Quantum Materials Database"}, "ground_state": {"method": "r²SCAN", "program": "dft", "energy_above_hull_meV_per_atom": 2, "magnetic_order": "none"}, "notes_on_the_results": {"notes": ["By the unsettled areas, the line of largest area, at 115 cm⁻¹ and of symmetry A1, has an efficiency of 38.2 × 10⁻⁹ per cm and steradian, and 15% of the area of all the transverse lines. Together, they have 256 × 10⁻⁹ per cm and steradian.", "The line at 689 cm⁻¹ is 87% as strong as the strongest, so a small error could make them change places.", "A spectrum might not resolve the strongest and the line at 115.2 cm⁻¹. As one line, they would have an efficiency of 50.0 × 10⁻⁹ per cm and steradian, but only vibrations that symmetry makes equal count as one line here.", "No strongest line or area counts as a value, since the structure is unstable as calculated.", "In the vibration at 115 cm⁻¹, with the largest move of an atom taken as 0.1 Å, the first-order changes of length include −0.01 to +0.02 Å for Zn–O (1.90 to 2.00 Å long, and changing most at 2.00) and −0.04 to +0.06 Å for La–O (2.37 to 2.77 Å long, and changing most at 2.37).", "For the three strongest lines by the unsettled areas, the sites with at least 15% of the kinetic energy are: La (75%) and Zn (18%) in the A1 line at 115 cm⁻¹; O2 (97%) in the A1 line at 689 cm⁻¹; O3 (57%) and O1 (39%) in the A1 line at 841 cm⁻¹. An element's sites are numbered in the structure's order.", "An imaginary frequency means that in r²SCAN the crystal would distort along that vibration. Moving the atoms along the vibration at 47i cm⁻¹ would lower the space group to P3.", "Polar modes are given at their transverse frequencies, with only the Raman area that is scattered within about 15 cm⁻¹ of those. Their longitudinal and oblique waves scatter at other frequencies, up to 984 cm⁻¹, and are left out of the lines, the total and the shares.", "An imaginary mode, A2 at 47i cm⁻¹, isn't Raman-active, and so isn't among the lines."]}, "run_times": {"this_property": ["r²SCAN DFPT Γ-point phonons, permittivity and Born charges with their ground state (23 atoms, 36 k-points, further k-points of its own for the field's response): 66 s on 16 vCPUs (AMD EPYC).", "r²SCAN DFPT Raman tensors and χ⁽²⁾ with their ground state (23 atoms, 12 k-points, 36-point k-mesh for the density and further k-points of its own for the field's response): 2.3 min on 16 vCPUs (Intel Xeon).", "Together these used 54 vCPU-minutes."]}}